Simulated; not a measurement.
{"formula": "HgIn2Te4", "space_group": "I-42m", "property": "the electronic and static permittivities, Born charges and optical vibrations at Γ", "method": {"name": "the dielectric response, starting from the crystal as relaxed in r²SCAN", "program": "our DFT code", "run_in": "r²SCAN", "as_run": ["Our DFT code calculated the response to a field and the vibrations at Γ by perturbation theory in r²SCAN, for the relaxed crystal. The k-mesh may be coarse for the vibrations. It wasn't refined further, since a small error in their forces would change the static permittivity by under 4%."], "by_quantity": ["birefringence: r²SCAN, of the electrons alone, at long wavelengths; in size", "refractive index: r²SCAN, of the electrons alone, at long wavelengths"], "in_general": "Perturbation theory gives the electronic permittivity and, except in most magnets, the Born charges. Where it can't take the ground state's functional, another stands in. Harmonic vibrations give the ions' part. Against measurements, r²SCAN's electronic permittivity was typically 5% off (HSE06's 2%), at worst 31% high or 66% low, and the top frequency 3%. Across 120 crystals, r²SCAN's static permittivity was typically 4% off below 20, and 21% above. Our DFT code gives the electrons' response and force constants. A repeat uses VASP. Our own scripts take slopes where runs give only forces or Berry phases, impose symmetry and sum rules, find the modes, and apply Gonze and Lee's formulas.", "caveats": ["In our tests r²SCAN's ε∞ was 7% above measurement in GaAs, but 29% in Cu₂O, whose band edge has d states.", "Two orderings of Hg and In have been reported. This is the one in I-42m, and the one in I-4 is calculated apart."]}, "notes": ["Our DFT code calculated the response to a field and the vibrations at Γ by perturbation theory in r²SCAN, for the relaxed crystal. The k-mesh may be coarse for the vibrations. It wasn't refined further, since a small error in their forces would change the static permittivity by under 4%."], "caution": "Some of these results are doubtful; see the notes after them.", "structure": {"cell": {"a": 6.269, "c": 12.834}, "sites": [["Hg", "2a", 0, 0, 0], ["In", "4d", 0, 0.5, 0.25], ["Te", "8i", 0.2762, 0.2762, 0.1149]], "relaxed_in": "r²SCAN", "starting_structure": "a guess, made by ordering Hg and In as in a defect stannite, in the cell of an entry of the Crystallography Open Database"}, "values": {"electronic_permittivity": 9.58, "static_permittivity": 14.4, "refractive_index": 3.094, "birefringence": 0.022, "lowest_optical_vibration_at_Γ_in_cm⁻¹": 38, "highest_vibration_at_Γ_without_the_longitudinal_shift_in_cm⁻¹": 175, "highest_vibration_at_Γ_with_the_longitudinal_shift_in_cm⁻¹": 188}, "notes_on_the_results": {"notes": ["Electronic permittivity ε∞, with the ions held: 9.62 in the plane of a and b and 9.48 along c, with a mean of 9.58. Well below the gap and above the vibrations, the mean gives a refractive index of 3.094, and the birefringence is 0.022, with the lower index for a field along c. In r²SCAN, whose gaps are usually too narrow, the least direct gap is only 0.87 eV, so the index and the figures that follow from it may be too large. In our tests r²SCAN's ε∞ was 7% above measurement in GaAs, but 29% in Cu₂O, whose band edge has d states.", "Born charges in e, as means over directions: Hg +2.72, In +2.83, Te −2.10 (principal values −2.73, −2.40 and −1.17).", "Static permittivity, with the ions free and the cell held: 13.5 in the plane of a and b and 16.2 along c, with a mean of 14.4. Of the 4.81 that the ions add to the mean, 1.59 comes from the vibration at 45 cm⁻¹ (kinetic energy 65% Hg and 32% Te), 1.23 from that at 152 cm⁻¹ (52% Te and 47% In) and 1.08 from that at 114 cm⁻¹ (60% Te and 33% Hg). The polar vibrations' mean frequency, weighted by what each adds and taken over inverse squares, is 70 cm⁻¹.", "Optical vibrations at Γ, without the longitudinal shift, in cm⁻¹: 38* (×2), 45*, 55, 63* (×2), 94, 114* (×2), 117*, 126, 127, 152* (×2), 153* (×2), 168, 175*. Those marked * are infrared-active. The lowest one's kinetic energy is 42% Hg, 34% Te and 25% In, and the highest one's 72% In and 27% Te. With the field that a long polar wave brings, the highest frequency in any direction is 188 cm⁻¹."], "on_the_method": {"caveats": ["In r²SCAN, whose gaps are usually too narrow, the least direct gap is only 0.87 eV, so the index and the figures that follow from it may be too large."]}}, "run_times": {"this_calculation": ["Our DFT code, r²SCAN DFPT Γ-point phonons, permittivity and Born charges with their ground state (7 atoms, 5×5×5 k-mesh, 8×8×8 non-uniform k-mesh for the field's response in a reduced basis): 7.7 min on 16 vCPUs (Intel Xeon)."]}}